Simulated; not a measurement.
{"property": "core-level binding energies and their shifts (XPS)", "surface": "aminated monoclinic HfO₂(001), with 3.8 bridging NH₂ and 3.8 bridging OH per nm²", "species": "Hf(NMe2)4 (tetrakis(dimethylamido)hafnium), after a reaction on the surface. It has become C8H25HfN4 (with H from the slab, bonded to the surface's N and O). Within the slab 1 Hf–N and 1 O–H bonds opened.", "structure_from": "r²SCAN+rVV10 in our DFT code relaxed it, after a search with a learned potential. That search was for the whole adsorbate and met this product on the way, so other products may lie lower, and the barrier to it wasn't calculated. In that functional it lies at -2.02 eV from the clean slab and the free adsorbate.", "series": ["Core levels of the products of the adsorption of compounds of Hf on aminated monoclinic HfO₂(001), with 3.8 bridging NH₂ and 3.8 bridging OH per nm², changing the ligands", "Core levels of the products of the adsorption of the compounds M(NMe2)4 on aminated monoclinic HfO₂(001), with 3.8 bridging NH₂ and 3.8 bridging OH per nm², changing the central atom M", "Core levels of the products of the adsorption of Hf(NMe2)4 on monoclinic HfO₂(001), changing how the surface is ended"], "slab": "The slab was cut from the bulk crystal, with 4 trilayers, of which the lowest is held. NH₃ was split on it, at places that were sought with the learned potential PET-MAD and ranked in r²SCAN+rVV10. Its back has the same ending, which is held too. Here its cell has 48 H, 12 N, 64 O, 33 Hf and 8 C in all, on 1.06 nm², which makes 0.95 of the added species per nm². The clean face is metastable, as a rearranged form of a slab of 128 atoms lies about 0.5 eV lower in r²SCAN+rVV10.", "definition": "A binding energy is the energy that takes one electron out of that atom's core shell, with the other electrons relaxed and the nuclei held, as in the main line of an X-ray photoelectron spectrum (XPS). It counts from the clean face's vacuum level, with the substrate's own lines held where they are on the clean face, as spectra are aligned in practice. A measured spectrum counts from the sample's Fermi level, and so lies several eV lower, so it's the distances between the lines here, the substrate's included, that compare with one. A shift is this line less the other, so that a positive one is a higher binding energy. Its initial-state part is the change in the depth of the shell's Kohn–Sham level without a hole, and its final-state part is the rest, which is negative where the hole is better screened. Satellites, multiplets and vibrations are left out.", "method": "Plane-wave PAW DFT in VASP 6.6.1, in r²SCAN, HSE06 and PBEsol, all on that one structure, with a cutoff of 450 eV, real-space projectors, Gaussian smearing of 0.05 eV, the Γ point, and the Coulomb kernel cut off across the vacuum. The PAW files are H, N_GW, O, Hf_sv_GW and C. Each energy is the difference of two self-consistent total energies, with and without the hole (ΔSCF). The hole is spherical and has no spin, and the rest of the core is frozen. The runs have no spin. The electron leaves the slab. Our own classical correction turns the thin slab, with a hole in every cell, into a thick solid with one hole. It treats the hole as a charge in a layered dielectric (after Komsa and Pasquarello, Phys. Rev. Lett. 110, 095505, 2013), whose permittivity is the slab's own answer to a field in r²SCAN. With a hole the bands' fillings are held, with few or no empty bands, so VASP's warnings of too few bands and of their order are expected. The energy is minimised until a step gains under 3 meV, or for at most 16 steps (twice, if those still gain over 30), in PBEsol from the ground state's orbitals, and then in each other functional from the last one's. That aims at the state which grows out of the ground state, though where the hole pulls an empty level down, electrons can drift into it. Charges are Bader's, from critic2, and count the hole's own. They're only a rough guide to a shift, since a hole makes its atom's basin swell, and the border between two atoms of one element moves easily. So a species' gain of Bader electrons overstates what the hole draws from the slab, most of all where its atom is bonded to the surface. A bond here is a distance within about 0.4 Å of the sum of two covalent radii.", "scale": "The calculation gives only differences, so each functional is made to match one measured line of each element, which no shift depends on: Hf 4f7/2 at 14.2 eV from the Fermi level in hafnium (as given by the X-Ray Data Booklet), with HSE06 made to match r²SCAN on HfCl4 gas instead; N 1s at 405.52 eV in NH3 gas (as given by Jana and Herbert, 2023); C 1s at 290.84 eV in CH4 gas (as given by Wang and Chong, 2025); O 1s at 539.9 eV in H2O gas (as given by Ozaki et al., 2016). ", "known_errors": "Our lab check was on OH, water and small molecules on oxides, half of them on TiO₂. r²SCAN missed 14 measured shifts between two lines of one element in one sample by 0.30 eV on average, or 11% of their mean size (HSE06 by 0.31 eV and PBEsol by 0.29 eV), and by 1.1 at most, and had the right sign in 14 of the 14 of 0.2 eV or more. It missed 4 distances between lines of unlike elements by 0.34 eV on average, or 0.16% (HSE06 by 0.26 eV and PBEsol by 0.53 eV), and by 0.5 at most. That met our own marks. It had no case like this one, with such a species on this sort of substrate, so these values' errors may be larger. A transition metal's own line in a compound is less sure: r²SCAN missed 6 measured shifts of Ti, Cr, Fe and Co between gases by 0.45 eV on average, or 18% (HSE06 by 0.30 eV). The scale of Hf is set in a metallic crystal, and carries over to other materials less well. On such scales r²SCAN's binding energies of gases were off from measurements by -0.1 to +0.1 eV for Sn, -1.2 to -0.3 eV for Ti, -1.1 to -0.3 eV for Cr, +0.3 to +0.4 eV for Fe and +0.2 to +0.9 eV for Co (at most 0.3%), and no other element was tested. A distance between such a line and another element's has that error too, and shifts between like compounds should be surer. On the molecules by which we chose the PAW files, r²SCAN's shifts differed on average from those of all-electron PySCF, whose whole core relaxes, by 0.04 eV for Hf (2%; 3 molecules; 0.25 eV in the final-state part alone), 0.04 eV for N (1%; 8 molecules; 0.02 eV in the final-state part alone), 0.05 eV for C (1%; 10 molecules; 0.03 eV in the final-state part alone) and 0.03 eV for O (2%; 8 molecules; 0.05 eV in the final-state part alone). In tests on a few insulators and semiconductors, a line moved by 0.03 eV on average and 0.16 at most with the holes twice as far apart, at the same coverage (21 holes, in PBEsol); by 0.03 eV on average and 0.10 at most with a thicker slab (9 holes, in PBEsol); by 0.01 eV on average and 0.08 at most with a finer k-mesh (15 holes, in PBEsol); by 0.03 eV on average and 0.13 at most with a cutoff of 600 eV and exact projectors (9 holes, in r²SCAN). Between our thin slabs of one compound, the distance of the substrate's own lines from each other varies by up to about 0.4 eV (0.7 in SrTiO₃). No shift of a surface species from a free molecule was checked against measurements, and such a one also has the error of the face's vacuum level. The lines are for this coverage, and include the field of the species in the other cells. In three PBEsol tests outside metals, a quarter of the coverage moved a line by 0.14 to 0.37 eV, or 14 to 27% of the species' change to the vacuum level. A line also depends on its structure: bonds 0.02 Å shorter moved one molecule's Hf 4f by 0.22 eV.", "substrate": {"about": "Its own lines are of a hole on one atom near the clean slab's middle, which is only 5 Å under its outermost atoms, moved by their initial-state shifts to the mean of that element's atoms there.", "binding_energy_eV": {"Hf 4f7/2": {"r²SCAN": 20.8, "HSE06": 20.77, "PBEsol": 20.41}, "O 1s": {"r²SCAN": 534.71, "HSE06": 534.7, "PBEsol": 534.81}}, "standard_deviation_of_those_atoms'_levels_in_r²SCAN_eV": {"Hf": 0.02, "O": 0.16}, "electronic_permittivity_in_the_slab's_middle_in_r²SCAN": 4.3, "change_of_the_vacuum_level_from_the_clean_face's_in_r²SCAN_eV": -0.05}, "lines": [{"line": "Hf 4f7/2", "atom": "Hf1", "which_is": "Hf in C8H25HfN4, bonded to 4 N, and to O and N of the surface", "atoms_like_it_with_itself": 1, "bond_lengths_ang": {"N": [2.08, 2.08, 2.12, 2.43], "surface O": [2.27], "surface N": [2.29]}, "height_over_the_clean_face's_outermost_heavy_atom_ang": 1.9, "binding_energy_eV": {"r²SCAN": 20.01, "HSE06": 20.0, "PBEsol": 19.65}, "shifts": [{"from": "the substrate's own line", "eV": {"r²SCAN": -0.79, "HSE06": -0.77, "PBEsol": -0.76}, "initial-state_part_in_r²SCAN_eV": -0.79, "final-state_part_in_r²SCAN_eV": 0.0}, {"from": "free Hf(NMe2)4's Hf bonded to 4 N", "eV": {"r²SCAN": -0.18, "HSE06": -0.19, "PBEsol": -0.27}, "initial-state_part_in_r²SCAN_eV": 0.73, "final-state_part_in_r²SCAN_eV": -0.91}], "in_r²SCAN": {"bader_charge_without_and_with_the_hole_e": [2.48, 2.5], "species'_gain_of_bader_electrons_with_the_hole": 0.25, "correction_for_the_hole's_images_already_included_eV": 3.7}}, {"line": "N 1s", "atom": "N2", "which_is": "N in C8H25HfN4, bonded to 2 C and Hf", "atoms_like_it_with_itself": 3, "bond_lengths_ang": {"C": [1.44, 1.45], "Hf": [2.08]}, "height_over_the_clean_face's_outermost_heavy_atom_ang": 2.6, "binding_energy_eV": {"r²SCAN": 402.06, "HSE06": 402.1, "PBEsol": 402.2}, "shifts": [{"from": "free Hf(NMe2)4's N bonded to 2 C and Hf", "eV": {"r²SCAN": -0.9, "HSE06": -0.91, "PBEsol": -0.93}, "initial-state_part_in_r²SCAN_eV": 0.02, "final-state_part_in_r²SCAN_eV": -0.92}], "in_r²SCAN": {"bader_charge_without_and_with_the_hole_e": [-1.3, -1.21], "species'_gain_of_bader_electrons_with_the_hole": 0.15, "range_of_the_like_atoms'_initial-state_shifts_from_this_one_eV": [-0.23, 0.01], "correction_for_the_hole's_images_already_included_eV": 3.72}}, {"line": "C 1s", "atom": "C3", "which_is": "C in C8H25HfN4, bonded to 3 H and N", "atoms_like_it_with_itself": 8, "bond_lengths_ang": {"H": [1.09, 1.1, 1.1], "N": [1.46]}, "height_over_the_clean_face's_outermost_heavy_atom_ang": 2.0, "binding_energy_eV": {"r²SCAN": 289.6, "HSE06": 289.62, "PBEsol": 289.54}, "shifts": [{"from": "free Hf(NMe2)4's C bonded to 3 H and N (the mean of 8 such atoms, at 290.92 eV in r²SCAN, which lie from 290.85 to 290.98)", "eV": {"r²SCAN": -1.32, "HSE06": -1.32, "PBEsol": -1.35}, "initial-state_part_in_r²SCAN_eV": -0.11, "final-state_part_in_r²SCAN_eV": -1.21}], "in_r²SCAN": {"bader_charge_without_and_with_the_hole_e": [0.37, -0.77], "species'_gain_of_bader_electrons_with_the_hole": 0.13, "range_of_the_like_atoms'_initial-state_shifts_from_this_one_eV": [-0.09, 0.53], "correction_for_the_hole's_images_already_included_eV": 3.63}}, {"line": "N 1s", "atom": "N4", "which_is": "N in C8H25HfN4, bonded to H, 2 C and Hf", "atoms_like_it_with_itself": 1, "bond_lengths_ang": {"H": [1.03], "C": [1.47, 1.47], "Hf": [2.43]}, "hydrogen_bonds": ["donated to O, 1.79 Å from the H"], "height_over_the_clean_face's_outermost_heavy_atom_ang": 1.9, "binding_energy_eV": {"r²SCAN": 403.96, "HSE06": 404.03, "PBEsol": 403.97}, "shifts": [{"from": "free Hf(NMe2)4's N bonded to 2 C and Hf", "eV": {"r²SCAN": 1.0, "HSE06": 1.02, "PBEsol": 0.84}, "initial-state_part_in_r²SCAN_eV": 1.52, "final-state_part_in_r²SCAN_eV": -0.52}], "in_r²SCAN": {"bader_charge_without_and_with_the_hole_e": [-1.24, -1.24], "species'_gain_of_bader_electrons_with_the_hole": 0.13, "correction_for_the_hole's_images_already_included_eV": 3.63}}, {"line": "O 1s", "atom": "O5", "which_is": "surface O bonded to 2 Hf, and to Hf of the species", "atoms_like_it_with_itself": 1, "bond_lengths_ang": {"Hf": [2.03, 2.08], "species Hf": [2.27]}, "height_over_the_clean_face's_outermost_heavy_atom_ang": -0.2, "binding_energy_eV": {"r²SCAN": 534.23, "HSE06": 534.21, "PBEsol": 534.33}, "shifts": [{"from": "the substrate's own line", "eV": {"r²SCAN": -0.48, "HSE06": -0.48, "PBEsol": -0.49}, "initial-state_part_in_r²SCAN_eV": -0.42, "final-state_part_in_r²SCAN_eV": -0.06}], "in_r²SCAN": {"bader_charge_without_and_with_the_hole_e": [-1.3, -0.79], "correction_for_the_hole's_images_already_included_eV": 3.42}}, {"line": "N 1s", "atom": "N6", "which_is": "surface N bonded to 2 H and Hf, and to Hf of the species", "atoms_like_it_with_itself": 1, "bond_lengths_ang": {"H": [1.02, 1.02], "Hf": [2.24], "species Hf": [2.29]}, "hydrogen_bonds": ["donated to O, 2.13 Å from the H"], "height_over_the_clean_face's_outermost_heavy_atom_ang": 0.6, "binding_energy_eV": {"r²SCAN": 402.1, "HSE06": 402.17, "PBEsol": 402.09}, "in_r²SCAN": {"bader_charge_without_and_with_the_hole_e": [-1.45, -1.32], "correction_for_the_hole's_images_already_included_eV": 3.49}}, {"line": "Hf 4f7/2", "atom": "Hf7", "which_is": "surface Hf bonded to 6 O", "atoms_like_it_with_itself": 1, "bond_lengths_ang": {"O": [1.97, 2.01, 2.03, 2.13, 2.17, 2.32]}, "height_over_the_clean_face's_outermost_heavy_atom_ang": -1.7, "binding_energy_eV": {"r²SCAN": 20.36, "HSE06": 20.34, "PBEsol": 19.99}, "shifts": [{"from": "the substrate's own line", "eV": {"r²SCAN": -0.44, "HSE06": -0.43, "PBEsol": -0.43}, "initial-state_part_in_r²SCAN_eV": -0.54, "final-state_part_in_r²SCAN_eV": 0.1}], "in_r²SCAN": {"bader_charge_without_and_with_the_hole_e": [2.58, 2.72], "correction_for_the_hole's_images_already_included_eV": 3.31}}, {"line": "O 1s", "atom": "O8", "which_is": "surface O bonded to 2 Hf", "atoms_like_it_with_itself": 1, "bond_lengths_ang": {"Hf": [1.97, 2.07]}, "hydrogen_bonds": ["accepted from N, 1.79 Å from the H"], "height_over_the_clean_face's_outermost_heavy_atom_ang": -0.9, "binding_energy_eV": {"r²SCAN": 533.88, "HSE06": 533.83, "PBEsol": 534.01}, "shifts": [{"from": "the substrate's own line", "eV": {"r²SCAN": -0.83, "HSE06": -0.86, "PBEsol": -0.8}, "initial-state_part_in_r²SCAN_eV": -0.74, "final-state_part_in_r²SCAN_eV": -0.09}], "in_r²SCAN": {"bader_charge_without_and_with_the_hole_e": [-1.29, -0.78], "correction_for_the_hole's_images_already_included_eV": 3.35}}], "agreement_of_the_functionals": {"shifts_whose_sign_they_agree_on": 8, "shifts_whose_sign_they_disagree_on": 0, "their_mean_span": "0.05 eV, or 7% of the shifts' mean size"}, "clean_face's_top_atoms'_binding_energies_in_r²SCAN_eV": ["N bonded to 2 H and 2 Hf, 0.0 Å deep: 402.16", "Hf bonded to 5 O and N, 1.3 Å deep: 20.60", "O bonded to H and 2 Hf, 0.9 Å deep: 535.74", "Hf bonded to 6 O and N, 1.6 Å deep: 20.81", "O bonded to 2 Hf, 0.4 Å deep: 534.07", "O bonded to 3 Hf, 1.8 Å deep: 534.58", "O bonded to 4 Hf, 2.9 Å deep: 535.05"], "structure": {"about": "In Å, with z along the outward normal. The atoms with lines are numbered, and the rest of the species and the slab's nearest atoms follow.", "cell_ang": [[10.179, 0.0, 0.0], [0.0, 10.368, 0.0], [0.0, 0.0, 28.0]], "atoms": ["Hf1 0.00 0.00 0.00", "N2 -0.91 1.75 0.67", "C3 2.49 1.76 0.09", "N4 -2.05 -1.30 -0.05", "O5 -0.36 0.68 -2.14", "N6 0.57 -1.73 -1.38", "Hf7 -1.18 -3.04 -3.63", "O8 -2.17 -1.53 -2.85", "H -2.22 -1.42 -1.06", "C -1.95 -2.64 0.55", "C -3.20 -0.60 0.54", "H -1.82 -2.54 1.62", "H -2.85 -3.22 0.35", "H -1.09 -3.18 0.15", "H -4.05 -1.29 0.67", "H -3.53 0.22 -0.10", "H -2.93 -0.19 1.51", "C 1.03 -2.09 2.11", "N 0.24 -0.90 1.87", "C -0.49 -0.57 3.07", "H 0.40 -2.92 2.45", "H 1.55 -2.42 1.22", "H 1.79 -1.92 2.90", "H -1.15 0.29 2.91", "H 0.18 -0.34 3.91", "H -1.12 -1.41 3.41", "C 3.12 -0.48 0.12", "N 2.06 0.42 -0.31", "H 2.94 -1.50 -0.20", "H 3.20 -0.49 1.22", "H 4.08 -0.14 -0.29", "H 1.73 2.51 -0.06", "H 2.76 1.78 1.16", "H 3.39 2.06 -0.46", "C -2.08 2.43 0.18", "C -0.35 2.46 1.81", "H -2.40 2.00 -0.77", "H -2.92 2.37 0.88", "H -1.90 3.50 0.00", "H 0.50 1.93 2.23", "H -0.01 3.47 1.53", "H -1.09 2.59 2.61", "H 1.44 -2.22 -1.20", "H -0.11 -2.49 -1.36", "H 1.00 2.61 -1.77", "H -5.33 -1.73 -1.17", "O -2.86 -4.12 -3.88", "H -0.20 3.43 -1.07", "Hf 1.05 -0.40 -3.12", "O -0.36 -4.37 -2.34", "H -4.23 2.46 -1.57", "Hf -3.92 -0.51 -3.29", "Hf -1.03 2.13 -3.47", "O -1.82 -2.41 -5.57", "H -5.37 3.54 -1.14", "O 0.45 -1.88 -4.47", "O 0.00 -4.58 -4.90", "O -5.38 0.54 -2.38", "H 3.56 -0.68 -2.55", "H -4.18 -2.78 -1.63", "N 0.26 3.28 -1.96", "O -0.02 0.63 -4.77", "O 2.94 -1.38 -2.87", "N -4.86 3.17 -1.93", "H -1.60 4.54 -2.45", "O -2.19 3.84 -2.79"]}, "run_times": ["the ground state of a slab in VASP, in PBEsol and then r²SCAN and then HSE06, with its answer to a field (165 atoms): 2,480 s on 16 vCPUs (Intel Xeon).", "a core hole of a slab in VASP, in PBEsol and then r²SCAN and then HSE06, 8 runs (165 atoms): 1,686 to 2,441 s each on 16 vCPUs (AMD EPYC, Intel Xeon)."]}